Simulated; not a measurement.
{"formula": "CaB6", "space_group": "Pm-3m", "property": "relaxed structure and ground state", "method": {"name": "rev-vdW-DF2", "program": "VASP 6.6.1", "in_general": "The crystal is relaxed with density functional theory in VASP, a plane-wave PAW code, using rev-vdW-DF2, a nonlocal van der Waals functional, with spin. DFT starts from a learned potential's guess (PET-MAD or PET-OMat) where that lies near the starting structure, and from the starting structure too where the guess goes far. A few collinear magnetic orders are tried wherever a moment survives, and the relaxation keeps the starting symmetry unless such an order lowers it. All this is at 0 K, for perfectly ordered crystals, without zero-point energy, spin–orbit coupling or a Hubbard U. VASP gives the energies, forces and stresses, and our own optimiser moves the atoms and the cell, with the stress corrected for the finite cutoff."}, "values": {"volume_Å3_per_atom": 10.07, "density_g_per_cm3": 2.47, "formation_energy_eV_per_atom": -0.414, "band_gap_eV": 0.0, "magnetic_order": "none"}, "structure": {"cell": {"a": 4.131}, "sites": [["Ca", "1a", 0, 0, 0], ["B", "6f", 0.2008, 0.5, 0.5]], "relaxed_in": "rev-vdW-DF2", "starting_structure": "a measured one from the Crystallography Open Database", "before_relaxation": {"space_group": "Pm-3m", "cell": {"a": 4.15}, "sites": [["Ca", "1a", 0, 0, 0], ["B", "6f", 0.2, 0.5, 0.5]]}}, "measured": ["Measured at an unlisted temperature: a = 4.150 Å (Zeitschrift für Physikalische Chemie, Abteilung B: Chemie der Elementarprozesse, Aufbau der Materie 19, 314, 1932; COD 1010302). Cells that old were often given in kX units, and so may be 0.2% too short. The relaxed volume is 1.4% smaller. In the measured cell, the relaxed fractional coordinates put every atom within 0.01 Å of its measured place."], "notes_on_the_results": {"notes": ["Relaxed CaB₆: space group Pm-3m, 7 atoms in the primitive cell, 10.07 Å³ per atom, 2.47 g/cm³", "Neighbours: Ca has 24 B at 3.04 Å. B has 5 B (1 at 1.66 and 4 at 1.75 Å) and 4 Ca at 3.04 Å.", "Formation energy: −0.414 eV per atom, from fcc Ca (space group Fm-3m) and α-rhombohedral B (space group R-3m).", "Magnetism: no moments survive from a start with parallel spins.", "Band gap (rev-vdW-DF2): none, as the valence and conduction bands overlap, by at least 0.07 eV. The density of states at the Fermi level, averaged over about 0.1 eV, is 0.03 per eV per atom."]}, "run_times": {"this_calculation": ["VASP, rev-vdW-DF2 single point, 2 runs (7 atoms): 10 s (54 k-points, spin-polarised, light settings) and 11 s (7×7×7 k-mesh) on 16 vCPUs (Intel Xeon).", "The learned potential PET-OMat, finite-difference Hessian to precondition DFT's relaxation (7 atoms): 12 s on 4 vCPUs (Intel Xeon).", "VASP, rev-vdW-DF2 relaxation (7 atoms, 128 k-points, 4 steps): 33 s on 16 vCPUs (AMD EPYC).", "VASP, rev-vdW-DF2 single point with band energies (7 atoms, 7×7×7 k-mesh, bands at 332 k-points): 44 s on 16 vCPUs (AMD EPYC).", "Together these used 27 vCPU-minutes."]}}